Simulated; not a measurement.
{"formula": "La4CoIn", "space_group": "C2/m", "property": "magnetic ground state among collinear orders", "method": {"name": "r²SCAN", "program": "dft", "known_error": "On metals of V to Ni other than oxides and halides in our tests, it told rightly whether a magnet has a net moment or is an antiferromagnet in 82 of 96, made strong magnets' net moments 14% too large on average, and gave moments to 13 of 22 that have no magnetic order. Its competing phases and elements may have used any of our builds. Put on one zero, their energies agreed within 0.13 meV per atom in nine of ten, but about one magnetic run in fifty ended in another state."}, "notes": ["r²SCAN puts the magnetic metals Cr, Fe and Co too low in energy beside many of their compounds, so one that has been made can seem unstable, most of all where that element is among its competing phases."], "values": {"magnetic_order": "none", "kind_of_order_is_decided_in_this_method": true, "net_moment_μB_per_formula_unit": 0.0}, "structure": {"cell": {"a": 17.488, "b": 7.188, "c": 6.093, "beta": 109.6}, "sites": [["La", "4g", 0, 0.2441, 0], ["La", "4i", 0.3027, 0, 0.7931], ["La", "8j", 0.1187, 0.2424, 0.6117], ["Co", "4i", 0.4658, 0, 0.6473], ["In", "4i", 0.1922, 0, 0.1945]], "relaxed_in": "r²SCAN", "starting_structure": "a calculated one from the Alexandria database"}, "ground_state": {"method": "r²SCAN", "program": "dft", "energy_above_hull_meV_per_atom": 29}, "notes_on_the_results": {"notes": ["No lower state came from starting with parallel or opposed spins."]}}